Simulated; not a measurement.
{"property": "how strain changes a point defect's energies", "host": "fcc Pt", "formula": "Pt", "defect": "Cr on a site of Pt", "symbol": "Cr_Pt", "method": "Plane-wave PAW DFT, in a supercell of 108 sites with 6×6×6 k-points, Methfessel–Paxton smearing of 0.2 eV and the defect's own symmetry, at 0 K and without vibrations, dispersion or spin–orbit coupling. It started on that site and was rattled and relaxed, and no other site was searched. PBEsol relaxed the atoms to 0.005 eV/Å without strain, and to 0.01 at each strain of the series. r²SCAN and RPBE each moved the atoms again, without strain. Each method has its own lattice and elastic constants, and its cutoff's middle is 390 eV in PBEsol, 570 eV in r²SCAN and 390 eV in RPBE. Each relaxed cell was searched for lower electronic states of that symmetry. A strained one starts from the unstrained structure and magnetic order, so another form may come lower under strain. Dipoles come from the stress less the perfect supercell's, averaged over the defect's own symmetry.", "known_error": "On about 4×4×4 k-points the main method (PBEsol, or RPBE in Fe, Co and Ni) missed 63 measured volumes of solutes and vacancies in elemental metals by just over 25% of their mean size on average, with every clear sign right, which narrowly fails a mark that was set beforehand. It was worst in iron and for both vacancies that were checked, whose contractions came out about twice the measured ones. No compound was checked. The series' departures from straight lines depend on the k-mesh, and are unsure.", "definitions": "Strain and stress are positive in tension. The conventional cell's a lies along x and its b in the plane of x and y, and tensors are listed as xx, yy, zz, yz, xz and xy. The elastic dipole is minus the formation energy's slope in the strain, with the atoms' chemical potentials fixed. The relaxation volume is that energy's slope in the pressure, where 1 Å³ is 6.24 meV/GPa. It's the crystal's change of volume at a fixed number of sites. An atom's listed neighbours are only its nearest, and may leave out bonds that are over about a tenth longer. Under biaxial strain the crystal is a film on the named plane with a free face, and under uniaxial stress a bar along the named direction with free sides, both by linear elasticity.", "notes": ["r²SCAN has no value for the defect, since the perfect supercell fell into another electronic state."], "host_crystal": {"space_group": "Fm-3m", "a_b_c_Å": {"PBEsol": [3.918, 3.918, 3.918], "r²SCAN": [3.94, 3.94, 3.94], "RPBE": [3.992, 3.992, 3.992]}, "volume_per_atom_Å3": {"PBEsol": 15.03, "r²SCAN": 15.29, "RPBE": 15.91}, "bulk_modulus_GPa": {"PBEsol": 288, "r²SCAN": 272, "RPBE": 231}, "elastic_constants_in_PBEsol_GPa": {"C11": 359, "C12": 253, "C44": 76}}, "structure_in_PBEsol": {"point_group_within_0.04_Å": "m-3m", "in_words": "One Cr has 12 Pt at 2.72 Å, and lies on a site of Pt, which in the perfect crystal has 12 neighbours at a mean 2.77 Å. The largest moments, in μB, are 2.18 on Cr.", "nearest_atoms_Å": ["Cr 0.00 0.00 0.00", "Pt 1.93 1.93 0.00", "Pt 1.93 0.00 1.93", "Pt 1.93 0.00 -1.93", "Pt -1.93 1.93 0.00", "Pt -1.93 -1.93 0.00", "Pt 0.00 -1.93 -1.93", "Pt -1.93 0.00 1.93", "Pt 0.00 1.93 1.93", "Pt 0.00 -1.93 1.93", "Pt 1.93 -1.93 0.00", "Pt -1.93 0.00 -1.93", "Pt 0.00 1.93 -1.93"]}, "change_in_the_cell's_moment_μB": {"PBEsol": 1.2, "RPBE": 0.4}, "guest's_moment_μB": {"PBEsol": 2.2, "RPBE": 2.6}, "Bader_charges_and_volumes_in_PBEsol": "Cr +1.12 e and 9.4 Å³", "elastic_dipole_eV": {"PBEsol": [-4.8, -4.8, -4.8, 0.0, 0.0, 0.0], "RPBE": [-3.3, -3.3, -3.3, 0.0, 0.0, 0.0]}, "relaxation_volume_Å3": {"PBEsol": -2.7, "RPBE": -2.3}, "slopes_of_the_formation_energy": {"meV_per_%_of_biaxial_strain": {"(1 1 1)": {"PBEsol": 37, "RPBE": 25}}, "meV_per_%_of_strain_under_uniaxial_stress": {"[1 0 0]": {"PBEsol": 8, "RPBE": 6}}}, "agreement_of_the_methods": "Each of the defect's volumes and slopes has 2 methods. Of the 3 that aren't close to zero, they agree on every sign, and their range is a median 32% of the largest size.", "series_in_PBEsol": {"hydrostatic_pressure": {"volume_change_%": [-1.5, 0.0, 1.5], "pressure_GPa": [4.5, 0.0, -4.13], "defect": {"change_in_formation_energy_meV": [-76, 0, 68], "mean_distance_from_Cr_to_its_12_nearest_Pt_Å": [2.71, 2.723, 2.737]}}, "biaxial_strain_on_(1 1 1)": {"strain_%": [-2.0, -1.0, 0.0, 1.0, 2.0], "stress_GPa": [-8.05, -3.65, 0.0, 3.17, 6.1], "volume_change_per_unit_strain": 0.78, "defect": {"change_in_formation_energy_meV": [-57, -32, 0, 42, 90], "mean_distance_from_Cr_to_its_12_nearest_Pt_Å": [2.709, 2.716, 2.723, 2.731, 2.738]}}, "uniaxial_stress_along_[1 0 0]": {"strain_%": [-1.0, 0.0, 1.0], "stress_GPa": [-1.44, 0.0, 1.56], "volume_change_per_unit_strain": 0.17, "defect": {"change_in_formation_energy_meV": [-8, 0, 9], "mean_distance_from_Cr_to_its_12_nearest_Pt_Å": [2.722, 2.723, 2.725]}}}, "run_times": ["PBEsol relaxation, in the DFT code (108 atoms): 123 s on 32 vCPUs (AMD EPYC 9755).", "PBEsol relaxation and search for lower states of the perfect supercell, in the DFT code (108 atoms): 134 s on 32 vCPUs (AMD EPYC).", "PBEsol relaxation and search for lower states, in the DFT code (108 atoms): 177 s on 32 vCPUs (AMD EPYC).", "PBEsol relaxations and searches for lower states under strain of the perfect supercell, in the DFT code, 3 runs (108 atoms): 250 to 913 s each on 32 vCPUs (AMD EPYC).", "PBEsol relaxations and searches for lower states under strain, in the DFT code, 3 runs (108 atoms): 580 to 1,312 s each on 32 vCPUs (AMD EPYC, AMD EPYC 9755, Intel Xeon).", "r²SCAN relaxation and search for lower states of the perfect supercell, in the DFT code (108 atoms): 487 s on 32 vCPUs (Intel Xeon).", "r²SCAN relaxation and search for lower states, in the DFT code (108 atoms): 571 s on 32 vCPUs (AMD EPYC).", "RPBE relaxation and search for lower states of the perfect supercell, in the DFT code (108 atoms): 155 s on 32 vCPUs (AMD EPYC).", "RPBE relaxation and search for lower states, in the DFT code (108 atoms): 982 s on 32 vCPUs (AMD EPYC)."]}